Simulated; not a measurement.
{"formula": "Ca2Pt2Al3", "space_group": "C2/m", "property": "orbital make-up of the electronic states", "method": {"name": "r²SCAN, with Löwdin's projections of the states", "program": "our DFT code", "known_error": "In our tests on 61 crystals, our DFT code and VASP agreed within 0.05 eV on a centre and 1 point on a share nine times in ten, but another choice of orbitals often changes a share by 10 to 60% of itself, and typically moves a centre by 0.1 eV, or by 0.3 for an early metal's d and 0.7 for a metal's p."}, "notes": ["Our DFT code projects the states on free atoms' orbitals, made orthogonal by Löwdin's method, and our own script averages over energy, so counts and shares are approximate.", "A shell's centre is the mean energy of the middle 80% of its filled states, over all its element's atoms, and its marks are the means around their 10% and 90% points. Its count includes its share of the bonds, so a formally empty shell has one too.", "Energies are from the Fermi level, and states are counted down to −12 eV, or −17 for Al 3p. A shell may have gaps between its marks, so its centre is a mean and needn't be a level. Weight in a distant band can pull a mark far out, and the centre too.", "Densities of states are of both spins, and are converged to about 5%, except beside narrow peaks and in dips. Those at the Fermi level are averaged over about 0.1 eV, so beside a steep edge they take in its tail.", "The rest of the states lies in shells that aren't named, such as most elements' outer s, or in no orbital, as between the atoms. Most metals' empty p shells aren't projected on, so their neighbours' counts and shares take in part of that weight.", "The empty d shell of Ca is projected on for the shares, and not for the counts.", "The d shell of Ca is wide enough to take in part of the neighbours' states, so its weight at the Fermi level can be too high.", "These states are calculated without spin–orbit coupling, which would split Pt 5d."], "values": {"filled_shells": {"Pt 5d": {"electrons_per_atom": 9.2, "centre_eV": -3.93, "lower_mark_eV": -5.4, "upper_mark_eV": -2.5}, "Al 3p": {"electrons_per_atom": 2.5, "centre_eV": -3.15, "lower_mark_eV": -6.8, "upper_mark_eV": -0.5}}, "states_at_the_fermi_level_per_eV_per_atom": 0.32, "mean_states_per_eV_per_atom_in_ranges_from_the_fermi_level": {"−1.5 to 0 eV": 0.41, "−0.3 to 0 eV": 0.38, "0 to 0.3 eV": 0.28, "0 to 1.5 eV": 0.38}, "shares_at_the_fermi_level_percent": {"Al 3p": 44, "Ca 3d": 25, "Pt 5d": 12, "the rest": 20}, "states_at_the_fermi_level_per_eV_per_atom_of_its_element": {"Ca 3d": 0.28, "Pt 5d": 0.13, "Al 3p": 0.33}}, "structure": {"cell": {"a": 10.672, "b": 4.158, "c": 7.207, "beta": 117.89}, "sites": [["Ca", "4i", 0.3578, 0, 0.2279], ["Pt", "4i", 0.3711, 0, 0.791], ["Al", "2a", 0, 0, 0], ["Al", "4i", 0.1501, 0, 0.4385]], "relaxed_in": "r²SCAN", "starting_structure": "a calculated one from the Alexandria database"}, "ground_state": {"method": "r²SCAN", "program": "our DFT code", "energy_above_hull_meV_per_atom": 10, "magnetic_order": "none"}, "notes_on_the_results": {"notes": ["Within 1.5 eV of the Fermi level the density of states, per eV and atom and averaged over about 0.1 eV, is highest (0.52) at +0.75 eV. Within 1.5 eV of the Fermi level it is lowest (0.28) at +0.15 eV."]}, "run_times": {"this_property": ["Our DFT code, r²SCAN single point with density of states, 2 runs (7 atoms, 10×10×10 k-mesh, 18×18×18 k-mesh for the density of states): 36 to 47 s each on 16 vCPUs (AMD EPYC).", "Of these, the runs added for the analysis of the shells (methods run: r²SCAN) used 9.6 vCPU-minutes.", "Of these, the runs added for the analysis of the Fermi level (methods run: r²SCAN) used 13 vCPU-minutes.", "A calculation may also rest on runs that weren't added for it."]}}